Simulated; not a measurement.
{"material": "Fm-3m TiC(100) on Fm-3m Au(100)", "family": "joints between two conductors", "design": {"substrate": "Au", "film": "TiC", "fit": 1}, "method": "One abrupt interface between two stoichiometric slabs in vacuum, at 0 K, with the film strained to the substrate. Indices are on the axes of each space group's standard setting. Each crystal was relaxed beforehand in r²SCAN+rVV10 in VASP. The learned potential PET-MAD ranked its faces and endings, and with D3 chose the arrangement, and but for magnetic metals and some other magnets set the film's thinning and inner displacements and each slab's far face, which DFT holds as they are. r²SCAN+rVV10 in our DFT code (PAW, 480 eV, dipole correction) relaxed up to 6 Å on each side of the interface, and the same atoms of each slab alone, for up to three pairs of endings. The values are those of the pair with the highest work of separation less the cost of its two cuts, which is the potential's less what the bare slabs gain in DFT.", "check_against_measurements": {"summary": "The works were compared with published values for 30 pairs. The 6 pairs of solid elements, whose values rest on estimated surface energies, were 0.27 J/m² off (root mean square), but the 24 of a metal on a carbide, nitride or boride, mostly measured as liquid drops and then raised by 28% (the median by which the solid metals' calculated surface energies exceed their liquids' measured surface tensions), were 1.3 J/m² too high on average, and their differences hardly beat predicting none (1.15 against 1.26 J/m²). The work functions of 41 faces, nearly all of elements, were 0.31 eV off, and 0.11 eV too low on average. Works between other compounds, and the distance, are unchecked. About a fifth of the library was added after this comparison: most of its magnets, ordered alloys and semimetals, every crystal of over 24 atoms, and those with Pr, Nd or a noble gas.", "properties": {"work of separation": {"bar": "missed, with an error in a change of 1.18 J/m², against a bar of 0.45 and 1.44 for predicting no change", "least_change_taken_as_resolved": "1.45 J/m²"}, "contact potential": {"bar": "missed, with an error in a change of 0.41 eV, against a bar of 0.30 and 0.82 for predicting no change", "least_change_taken_as_resolved": "0.45 eV"}}}, "warnings": ["Nothing tests how far the two crystals would react in time, or whether this interface could be grown. Other faces, endings or oxygen contents can give very different values."], "substrate": {"formula": "Au", "space_group": "Fm-3m", "lattice_lengths_A": [4.112, 4.112, 4.112], "face": "(100)", "cells_in_the_ending": 1, "outer_planes_before_relaxing": "Au, Au at 2.1 Å", "bare_work_function_eV": 5.13}, "film": {"formula": "TiC", "space_group": "Fm-3m", "lattice_lengths_A": [4.326, 4.326, 4.326], "face": "(100)", "cells_in_the_ending": 1, "outer_planes_before_relaxing": "TiC, TiC at 2.2 Å", "on_the_relaxed_bare_face": "each element's outermost atom lies at a depth of 0.0 Å for C and 0.1 Å for Ti", "note": "The lattice lengths are the unstrained crystal's, and the bare levels the strained film's.", "bare_work_function_eV": 4.64}, "fit": "8 cells of TiC(100) on 9 of Au(100), with [010] along [011], in 76.1 Å² and 150 atoms; the film is strained by +0.8% and +0.8% in the plane and −0.2% along its normal", "values": {"work_of_separation_J_per_m2": 1.95, "shortest_distance_across_A": 2.21, "contact_potential_eV": -0.49}, "standard_errors": {}, "definitions": {"work_of_separation_J_per_m2": "The energy to part the interface into two relaxed slabs, with the film still strained.", "shortest_distance_across_A": "The shortest distance between an atom of the substrate and one of the film.", "contact_potential_eV": "The film's work function less the substrate's, on the bare faces that join."}, "search": ["the learned potential PET-MAD, with D3's dispersion, relaxed 32 placings, and has a work of separation of 2.09 J/m² for this one", "TiC ends, before relaxing and in one cell of its face, in TiC, TiC at 2.2 Å"], "other_endings": [], "bonding": "shortest distance across 2.21 Å (C–Au, the film's atom first); contacts within 1.17 times their covalent radii and 0.7 Å of both atoms' shortest: C–Au 9.2 per nm² at 2.21–2.28 Å, Ti–Au 18.4 per nm² at 2.74–2.92 Å", "structure": {"cell_A": [[8.722, 0.0, 0.0], [0.0, 8.722, 0.0], [0.0, 0.0, 38.4]], "symbols": "Au Au Au Au Au Au Au Au Au Au Au Au Au Au Au Au Au Au Au Au Au Au Au Au Au Au Au Au Au Au Au Au Au Au Au Au Au Au Au Au Au Au Au Au Au Au Au Au Au Au Au Au Au Au Ti C Ti C Ti C Ti C Ti C Ti C Ti C Ti C Ti C Ti C Ti C Ti C Ti C Ti C Ti C Ti C Ti C Ti C Ti C Ti C Ti C Ti C Ti C Ti C Ti C Ti C Ti C Ti C Ti C Ti C Ti C Ti C Ti C Ti C Ti C Ti C Ti C Ti C Ti C Ti C Ti C Ti C Ti C Ti C Ti C Ti C Ti C Ti C", "substrate_atoms": 54, "positions_from_the_learned_potential_A": [[1.46, 1.45, 7.51], [0.0, 8.71, 9.54], [1.46, 1.46, 11.61], [0.0, 0.02, 13.67], [1.48, 1.4, 15.71], [8.63, 0.32, 17.92], [1.46, 4.35, 7.51], [0.0, 2.9, 9.54], [1.46, 4.36, 11.61], [0.03, 2.9, 13.67], [1.55, 4.46, 15.73], [8.66, 3.04, 17.46], [1.46, 7.26, 7.51], [0.0, 5.81, 9.54], [1.46, 7.27, 11.61], [0.04, 5.85, 13.64], [1.43, 7.24, 15.86], [0.06, 5.87, 17.97], [4.36, 1.45, 7.51], [2.91, 8.71, 9.54], [4.37, 1.46, 11.61], [2.91, 8.72, 13.7], [4.32, 1.42, 16.04], [2.78, 8.59, 17.9], [4.36, 4.35, 7.51], [2.91, 2.9, 9.54], [4.37, 4.36, 11.61], [2.91, 2.88, 13.69], [4.36, 4.22, 15.72], [2.67, 2.87, 17.95], [4.36, 7.26, 7.51], [2.91, 5.81, 9.54], [4.37, 7.27, 11.61], [2.94, 5.82, 13.67], [4.32, 7.29, 15.7], [3.22, 5.73, 17.9], [7.27, 1.45, 7.51], [5.82, 8.71, 9.54], [7.28, 1.46, 11.61], [5.79, 0.0, 13.69], [7.13, 1.45, 15.71], [5.77, 8.49, 17.94], [7.27, 4.35, 7.51], [5.82, 2.9, 9.54], [7.28, 4.36, 11.61], [5.79, 2.88, 13.64], [7.29, 4.39, 15.54], [5.84, 2.93, 17.97], [7.27, 7.26, 7.51], [5.82, 5.81, 9.54], [7.28, 7.27, 11.61], [5.81, 5.84, 13.66], [7.38, 7.36, 15.74], [5.94, 5.76, 17.47], [1.9, 3.32, 30.8], [1.9, 5.5, 30.89], [1.9, 5.5, 28.72], [1.9, 3.32, 28.73], [1.9, 3.32, 26.58], [1.9, 5.5, 26.59], [1.9, 5.5, 24.44], [1.9, 3.32, 24.42], [1.91, 3.31, 22.3], [1.9, 5.5, 22.27], [1.9, 5.5, 20.23], [1.91, 3.31, 20.08], [6.26, 3.32, 30.8], [6.26, 5.5, 30.89], [6.26, 5.5, 28.72], [6.26, 3.32, 28.73], [6.26, 3.32, 26.58], [6.26, 5.5, 26.59], [6.26, 5.5, 24.43], [6.27, 3.32, 24.41], [6.26, 3.32, 22.29], [6.26, 5.5, 22.24], [6.25, 5.51, 20.18], [6.26, 3.32, 20.1], [8.44, 1.14, 30.8], [8.44, 3.32, 30.89], [8.44, 3.32, 28.72], [8.44, 1.14, 28.73], [8.44, 1.14, 26.58], [8.44, 3.32, 26.59], [8.44, 3.32, 24.43], [8.44, 1.14, 24.42], [8.45, 1.13, 22.3], [8.45, 3.32, 22.24], [8.45, 3.31, 20.18], [8.45, 1.12, 20.08], [1.9, 7.68, 30.8], [1.9, 1.14, 30.89], [1.9, 1.14, 28.72], [1.9, 7.68, 28.73], [1.9, 7.68, 26.58], [1.9, 1.14, 26.59], [1.9, 1.14, 24.44], [1.9, 7.68, 24.42], [1.91, 7.69, 22.31], [1.9, 1.14, 22.28], [1.92, 1.14, 20.22], [1.92, 7.7, 20.1], [4.08, 1.14, 30.8], [4.08, 3.32, 30.89], [4.08, 3.32, 28.72], [4.08, 1.14, 28.73], [4.08, 1.14, 26.58], [4.08, 3.32, 26.59], [4.08, 3.33, 24.44], [4.08, 1.14, 24.43], [4.08, 1.14, 22.33], [4.08, 3.33, 22.28], [4.09, 3.3, 20.24], [4.08, 1.14, 20.17], [6.26, 7.68, 30.8], [6.26, 1.14, 30.89], [6.26, 1.14, 28.72], [6.26, 7.68, 28.73], [6.26, 7.68, 26.58], [6.26, 1.14, 26.59], [6.27, 1.14, 24.44], [6.26, 7.68, 24.42], [6.25, 7.69, 22.3], [6.27, 1.14, 22.28], [6.25, 1.14, 20.24], [6.25, 7.7, 20.08], [8.44, 5.5, 30.8], [8.44, 7.68, 30.89], [8.44, 7.68, 28.72], [8.44, 5.5, 28.73], [8.44, 5.5, 26.58], [8.44, 7.68, 26.59], [8.44, 7.68, 24.44], [8.44, 5.5, 24.41], [8.44, 5.5, 22.29], [8.44, 7.68, 22.27], [8.45, 7.68, 20.23], [8.44, 5.51, 20.1], [4.08, 5.5, 30.8], [4.08, 7.68, 30.89], [4.08, 7.68, 28.72], [4.08, 5.5, 28.73], [4.08, 5.5, 26.58], [4.08, 7.68, 26.59], [4.08, 7.68, 24.44], [4.08, 5.5, 24.42], [4.07, 5.51, 22.3], [4.08, 7.68, 22.28], [4.08, 7.7, 20.21], [4.06, 5.51, 20.08]], "relaxed_positions_A": [[1.46, 1.45, 7.51], [0.0, 8.71, 9.54], [1.46, 1.46, 11.61], [-0.01, 0.05, 13.66], [1.46, 1.39, 15.75], [8.51, 0.48, 17.92], [1.46, 4.35, 7.51], [0.0, 2.9, 9.54], [1.46, 4.36, 11.61], [0.07, 2.88, 13.65], [1.62, 4.48, 15.75], [8.58, 3.16, 17.38], [1.46, 7.26, 7.51], [0.0, 5.81, 9.54], [1.46, 7.27, 11.61], [0.06, 5.87, 13.6], [1.43, 7.24, 15.76], [0.13, 5.93, 17.91], [4.36, 1.45, 7.51], [2.91, 8.71, 9.54], [4.37, 1.46, 11.61], [2.91, 8.72, 13.7], [4.23, 1.31, 16.28], [2.53, 8.32, 18.0], [4.36, 4.35, 7.51], [2.91, 2.9, 9.54], [4.37, 4.36, 11.61], [2.91, 2.85, 13.7], [4.4, 4.1, 15.73], [2.53, 2.83, 17.97], [4.36, 7.26, 7.51], [2.91, 5.81, 9.54], [4.37, 7.27, 11.61], [2.96, 5.8, 13.66], [4.3, 7.26, 15.75], [3.41, 5.58, 17.92], [7.27, 1.45, 7.51], [5.82, 8.71, 9.54], [7.28, 1.46, 11.61], [5.76, -0.0, 13.7], [7.02, 1.48, 15.73], [5.76, 8.33, 17.97], [7.27, 4.35, 7.51], [5.82, 2.9, 9.54], [7.28, 4.36, 11.61], [5.78, 2.87, 13.59], [7.31, 4.39, 15.37], [5.83, 2.91, 17.97], [7.27, 7.26, 7.51], [5.82, 5.81, 9.54], [7.28, 7.27, 11.61], [5.79, 5.88, 13.65], [7.39, 7.42, 15.75], [6.08, 5.65, 17.39], [1.9, 3.33, 30.8], [1.9, 5.51, 30.89], [1.9, 5.51, 28.72], [1.9, 3.33, 28.73], [1.9, 3.33, 26.58], [1.9, 5.51, 26.59], [1.9, 5.51, 24.44], [1.9, 3.33, 24.42], [1.9, 3.33, 22.3], [1.9, 5.51, 22.26], [1.89, 5.51, 20.21], [1.91, 3.32, 20.1], [6.26, 3.33, 30.8], [6.26, 5.51, 30.89], [6.26, 5.51, 28.72], [6.26, 3.33, 28.73], [6.26, 3.33, 26.58], [6.26, 5.51, 26.59], [6.26, 5.51, 24.44], [6.26, 3.33, 24.42], [6.26, 3.33, 22.29], [6.26, 5.51, 22.24], [6.26, 5.51, 20.18], [6.26, 3.32, 20.1], [8.44, 1.15, 30.8], [8.44, 3.33, 30.89], [8.44, 3.33, 28.72], [8.44, 1.15, 28.73], [8.44, 1.15, 26.58], [8.44, 3.33, 26.59], [8.44, 3.33, 24.44], [8.44, 1.15, 24.42], [8.44, 1.14, 22.3], [8.44, 3.33, 22.24], [8.45, 3.32, 20.18], [8.45, 1.13, 20.1], [1.9, 7.69, 30.8], [1.9, 1.15, 30.89], [1.9, 1.15, 28.72], [1.9, 7.69, 28.73], [1.9, 7.69, 26.58], [1.9, 1.15, 26.59], [1.9, 1.15, 24.44], [1.9, 7.69, 24.42], [1.91, 7.7, 22.3], [1.9, 1.15, 22.28], [1.91, 1.16, 20.22], [1.92, 7.71, 20.11], [4.08, 1.15, 30.8], [4.08, 3.33, 30.89], [4.08, 3.33, 28.72], [4.08, 1.15, 28.73], [4.08, 1.15, 26.58], [4.08, 3.33, 26.59], [4.08, 3.33, 24.44], [4.08, 1.15, 24.43], [4.08, 1.15, 22.32], [4.08, 3.34, 22.28], [4.09, 3.32, 20.22], [4.09, 1.16, 20.19], [6.26, 7.69, 30.8], [6.26, 1.15, 30.89], [6.26, 1.15, 28.72], [6.26, 7.69, 28.73], [6.26, 7.69, 26.58], [6.26, 1.15, 26.59], [6.27, 1.15, 24.44], [6.26, 7.69, 24.42], [6.26, 7.69, 22.3], [6.27, 1.15, 22.28], [6.25, 1.16, 20.22], [6.25, 7.7, 20.1], [8.44, 5.51, 30.8], [8.44, 7.69, 30.89], [8.44, 7.69, 28.72], [8.44, 5.51, 28.73], [8.44, 5.51, 26.58], [8.44, 7.69, 26.59], [8.44, 7.69, 24.44], [8.44, 5.51, 24.41], [8.44, 5.51, 22.29], [8.44, 7.69, 22.26], [8.44, 7.68, 20.21], [8.45, 5.52, 20.08], [4.08, 5.51, 30.8], [4.08, 7.69, 30.89], [4.08, 7.69, 28.72], [4.08, 5.51, 28.73], [4.08, 5.51, 26.58], [4.08, 7.69, 26.59], [4.08, 7.69, 24.44], [4.08, 5.51, 24.42], [4.08, 5.51, 22.3], [4.08, 7.69, 22.28], [4.09, 7.7, 20.22], [4.06, 5.51, 20.1]], "largest_force_eV_per_A": 0.038}, "run_times": ["structure search with the learned potential PET-MAD and D3 (150 atoms): 176 s on 16 vCPUs (AMD EPYC).", "r²SCAN+rVV10 relaxation of a slab in our DFT code, 3 runs (54 to 150 atoms): 37 to 287 s each on 16 vCPUs (AMD EPYC).", "r²SCAN+rVV10 single point of a slab in our DFT code, 3 runs (54 to 150 atoms): 25 to 352 s each on 16 vCPUs (AMD EPYC)."]}